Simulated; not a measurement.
{"formula": "LuBiO3", "space_group": "Pnma", "property": "effective masses", "method": {"name": "r²SCAN without spin–orbit coupling or phonons, as the bare bands' conductivity masses, averaged over each edge's carriers at 300 K", "program": "The DFT code and BoltzTraP2 26.3.1", "known_error": "Without spin–orbit coupling, masses in compounds of Tl, Pb, Bi, Po or At can be far off, and in our tests on two lead chalcogenides were about four times the measured ones or more."}, "notes": ["A carrier's mass is the harmonic mean over directions.", "The distance to the next band is the least at one k-point, among the states within 0.1 eV of the edge.", "Spin–orbit coupling on its heavy atoms can change the masses markedly.", "r²SCAN puts lutetium's filled 4f level too high, so it may form the valence top here or mix into it, where a real crystal's doesn't.", "The remaining notes are on the crystal's structure and ground state.", "With spin–orbit coupling a gap in r²SCAN is usually too narrow, so it needn't be nearer the real one than the gap without."], "values": {"electron_mass_mₑ": 0.78, "electron_masses_by_direction_mₑ": {"along a": 0.47, "along b": 1.0, "along c": 1.4}, "electron_density_of_states_mass_mₑ": 0.84, "effective_density_of_conduction_states_at_300_K_per_cm3": 1.9e+19, "conduction_bottom_at": "Γ", "distance_to_the_next_conduction_band_eV": 0.84, "hole_mass_mₑ": 1.8, "hole_masses_by_direction_mₑ": {"along c": 1.4, "along b": 2.1, "along a": 2.2}, "hole_density_of_states_mass_mₑ": 1.8, "effective_density_of_valence_states_at_300_K_per_cm3": 5.8e+19, "valence_top_at": "Γ", "distance_to_the_next_valence_band_eV": 0.22}, "structure": {"cell": {"a": 6.122, "b": 8.282, "c": 5.682}, "sites": [["Lu", "4a", 0, 0, 0], ["Bi", "4c", 0.0333, 0.25, 0.4878], ["O", "4c", 0.4537, 0.25, 0.639], ["O", "8d", 0.1827, 0.5635, 0.6689]], "relaxed_in": "r²SCAN", "starting_structure": "a calculated one from the Open Quantum Materials Database"}, "ground_state": {"method": "r²SCAN", "program": "dft", "energy_above_hull_meV_per_atom": 35, "magnetic_order": "none"}, "notes_on_the_results": {"notes": ["The remaining notes are on the crystal's structure and ground state.", "Without spin–orbit coupling, a wide gap in r²SCAN of an oxide of Bi is typically within about 10% of the measured edge of absorption."]}, "run_times": {"this_property": ["r²SCAN single point with band energies, 6 runs (20 atoms, 36 k-points): from 7 s (bands at 45 k-points) to 31 s (bands at 320 k-points) on 16 vCPUs (AMD EPYC), summing to 2.1 min.", "BoltzTraP2, band interpolation and Boltzmann transport (20 atoms, 7 bands, 553 irreducible k-points): 22 s on 4 vCPUs (AMD EPYC).", "Together these used 35 vCPU-minutes."]}}